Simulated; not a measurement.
{"formula": "LiSrYS3", "space_group": "C2/m", "property": "refractive index and optical absorption", "method": {"name": "r²SCAN by independent particles, moved to HSE06's gap, without excitons, local fields, phonons or spin–orbit coupling", "program": "dft", "known_error": "In our tests on 54 crystals with direct gaps over 1.2 eV, it missed the refractive index measured below the gap by 3% on average, while Abbe numbers were about a quarter too high, and absorption near the edge was often only half the measured."}, "notes": ["The onsets share the error of HSE06's gap. In our tests on 150 semiconductors to which it gave 1 to 4 eV, HSE06 missed the measured gap by 0.3 eV on average, and was up to about 1 eV too narrow in ionic ones.", "Coordinates of k are in the reciprocal axes of the conventional cell.", "The remaining notes are on the crystal's structure and ground state.", "The gap in r²SCAN is typically 20 to 30% too narrow, by our tests."], "values": {"refractive_index_at_long_wavelengths": 2.23, "electronic_permittivity": 4.98, "refractive_index_at_589_nm": 2.34, "refractive_index_at_589_nm_by_polarisation": {"along c": 2.3, "perpendicular to the bc plane": 2.35, "along b": 2.36}, "birefringence_at_long_wavelengths": 0.047, "birefringence_at_589_nm": 0.056, "abbe_number": 15, "onset_of_direct_absorption_at_1_per_μm_eV": 3.2, "onset_above_band_gap_eV": 0.6, "onset_of_direct_absorption_at_10_per_μm_eV": 3.88, "direct_absorption_at_589_nm_per_μm": 0, "efficiency_of_an_ideal_solar_cell_0.5_μm_thick_by_direct_absorption_percent": 2.7}, "structure": {"cell": {"a": 16.955, "b": 3.966, "c": 8.319, "beta": 104.23}, "sites": [["Li", "4i", 0.0014, 0, 0.7009], ["Sr", "4i", 0.3661, 0, 0.9349], ["Y", "4i", 0.3346, 0, 0.4122], ["S", "2a", 0, 0, 0], ["S", "2d", 0, 0.5, 0.5], ["S", "4i", 0.1676, 0, 0.3593], ["S", "4i", 0.1747, 0, 0.8141]], "relaxed_in": "r²SCAN", "starting_structure": "a calculated one, made by putting other elements into a structure from the Materials Project or the Crystallography Open Database and relaxing it with the learned potential PET-OMat"}, "ground_state": {"method": "r²SCAN", "program": "dft", "energy_above_hull_meV_per_atom": 1, "magnetic_order": "none"}, "notes_on_the_results": {"notes": ["Every transition is moved up by 0.56 eV, which makes the least direct gap 2.78 eV, as in HSE06. The band gap in HSE06 is 2.61 eV, and without phonons nothing is absorbed between the two.", "The transition across r²SCAN's least direct gap, at the zone-boundary point k = (1, 0, 0), is weak: its Kane energy 2|p|²/m is 0.04 eV, as a mean over polarisations. The first transition at that point whose mean Kane energy is 1 eV or more lies 1.02 eV higher.", "Direct absorption that is under 1 per μm, but can still matter in a thick piece, begins at the least direct gap of 2.78 eV.", "Some polarisation reaches 1 per μm at 3.03 eV, and at 3.45 eV all of them do, a spread of 0.42 eV. The first polarisation lies nearly perpendicular to the bc plane and the last at 37° from a, 56° apart. In between, the strongest absorption falls back to 1.4 per μm, at 3.30 eV.", "Up to 10 eV, the mean ε₂, smoothed by 0.1 eV, has a peak of 7.9 at 7.5 eV.", "Sunlight (AM1.5G) offers 5.0 mA/cm² above the band gap of 2.61 eV, of which a film 500 nm thick on a mirror, with no reflection at its front, absorbs 1.3 by direct transitions. With only the radiative loss of a perfect absorber with that gap, a film's efficiency would be 2.7%."]}, "run_times": {"this_property": ["HSE06 single point with band energies (12 atoms, 36 k-points, bands at 3 k-points): 16 s on 16 vCPUs (AMD EPYC).", "r²SCAN single point with independent-particle optics (12 atoms, 80 k-points, 113 bands, k·p interpolation between the k-points): 88 s on 4 vCPUs (Intel Xeon).", "r²SCAN single point with independent-particle optics (12 atoms, 80 k-points, 1 k-point for the optics, 41 empty bands): 24 s on 4 vCPUs (Intel Xeon).", "Together these used 12 vCPU-minutes."]}}